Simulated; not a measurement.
{"formula": "BaGa2O4", "space_group": "Ama2", "property": "shifts of the vibrations at Γ with pressure", "method": {"name": "harmonic modes at Γ, from force constants by perturbation theory in r²SCAN, in cells with 2% less and more volume, with the shape and atoms relaxed", "program": "The DFT code, with our own scripts for the modes and their slopes", "known_error": "In our tests on 14 insulators without moments, half of 62 measured slopes, all under 10 cm⁻¹ per GPa, were met within 0.4, and nine in ten within 1.1."}, "notes": ["A Grüneisen parameter is −d ln ν/d ln V, and a slope is that times the frequency over the bulk modulus, both at zero pressure and 0 K.", "Under 50 cm⁻¹ neither a Grüneisen parameter nor a slope counts as a value, since a small error in the forces can change them much.", "In our tests, two codes' Grüneisen parameters differed by up to 0.15 for lines above 170 cm⁻¹, and mostly by up to 0.4 for those from 90 to 150, and none under 90 was compared. For a line near 90 cm⁻¹ that pressure softens fast, they were −5.9 and −4.4.", "Polar modes are taken at their transverse frequencies.", "The remaining notes are on the crystal's structure and ground state.", "The gap in r²SCAN is typically 20 to 30% too narrow, by our tests."], "structure": {"cell": {"a": 8.887, "b": 9.323, "c": 5.334}, "sites": [["Ba", "4b", 0.25, 0.0035, 0], ["Ga", "8c", 0.053, 0.3276, 0.0229], ["O", "4a", 0, 0, 0.6642], ["O", "4b", 0.25, 0.3007, 0.1188], ["O", "8c", 0.0398, 0.3248, 0.6795]], "relaxed_in": "r²SCAN", "starting_structure": "a calculated one from the Open Quantum Materials Database"}, "values": {"highest_mode_slope_cm-1_per_GPa": 6.0, "highest_mode_gruneisen_parameter": 0.6, "least_gruneisen_parameter_of_modes_from_50_cm-1": -0.25, "modes": [{"frequency_cm-1": 31, "symmetry": "B1", "allowed_in": "Raman and infrared", "gruneisen_parameter": null, "slope_cm-1_per_GPa": null, "kinetic_energy_and_motion": "O 52%, Ga 39%"}, {"frequency_cm-1": 56, "symmetry": "B2", "allowed_in": "Raman and infrared", "gruneisen_parameter": 6.5, "slope_cm-1_per_GPa": 4.5, "kinetic_energy_and_motion": "O 95%"}, {"frequency_cm-1": 81, "symmetry": "B2", "allowed_in": "Raman and infrared", "gruneisen_parameter": 1.5, "slope_cm-1_per_GPa": 1.5, "kinetic_energy_and_motion": "Ba 98%"}, {"frequency_cm-1": 96, "symmetry": "A1", "allowed_in": "Raman and infrared", "gruneisen_parameter": 2.6, "slope_cm-1_per_GPa": 3.1, "kinetic_energy_and_motion": "Ba 98%"}, {"frequency_cm-1": 96, "symmetry": "A2", "allowed_in": "Raman", "gruneisen_parameter": 0.7, "slope_cm-1_per_GPa": 0.8, "kinetic_energy_and_motion": "Ga 70%, O 29%"}, {"frequency_cm-1": 104, "symmetry": "A1", "allowed_in": "Raman and infrared", "gruneisen_parameter": 1.2, "slope_cm-1_per_GPa": 1.6, "kinetic_energy_and_motion": "Ba 49%, O 25%, Ga 25%"}, {"frequency_cm-1": 110, "symmetry": "B1", "allowed_in": "Raman and infrared", "gruneisen_parameter": 3.3, "slope_cm-1_per_GPa": 4.5, "kinetic_energy_and_motion": "Ba 50%, Ga 32%, O 19%"}, {"frequency_cm-1": 116, "symmetry": "A2", "allowed_in": "Raman", "gruneisen_parameter": 1.6, "slope_cm-1_per_GPa": 2.4, "kinetic_energy_and_motion": "Ba 87%"}, {"frequency_cm-1": 125, "symmetry": "B2", "allowed_in": "Raman and infrared", "gruneisen_parameter": 3.0, "slope_cm-1_per_GPa": 4.7, "kinetic_energy_and_motion": "Ba 45%, Ga 28%, O 27%"}, {"frequency_cm-1": 154, "symmetry": "A1", "allowed_in": "Raman and infrared", "gruneisen_parameter": 1.2, "slope_cm-1_per_GPa": 2.3, "kinetic_energy_and_motion": "O 67%, Ga 22%"}, {"frequency_cm-1": 171, "symmetry": "B2", "allowed_in": "Raman and infrared", "gruneisen_parameter": 0.33, "slope_cm-1_per_GPa": 0.7, "kinetic_energy_and_motion": "Ga 51%, O 37%"}, {"frequency_cm-1": 174, "symmetry": "A2", "allowed_in": "Raman", "gruneisen_parameter": -0.25, "slope_cm-1_per_GPa": -0.5, "kinetic_energy_and_motion": "Ga 78%, O 18%"}, {"frequency_cm-1": 206, "symmetry": "B1", "allowed_in": "Raman and infrared", "gruneisen_parameter": 0.45, "slope_cm-1_per_GPa": 1.1, "kinetic_energy_and_motion": "O 60%, Ga 40%"}, {"frequency_cm-1": 207, "symmetry": "A2", "allowed_in": "Raman", "gruneisen_parameter": -0.03, "slope_cm-1_per_GPa": -0.1, "kinetic_energy_and_motion": "O 82%"}, {"frequency_cm-1": 221, "symmetry": "A1", "allowed_in": "Raman and infrared", "gruneisen_parameter": 1.29, "slope_cm-1_per_GPa": 3.5, "kinetic_energy_and_motion": "O 63%, Ga 37%"}, {"frequency_cm-1": 245, "symmetry": "B2", "allowed_in": "Raman and infrared", "gruneisen_parameter": 0.61, "slope_cm-1_per_GPa": 1.9, "kinetic_energy_and_motion": "Ga 73%, O 26%"}, {"frequency_cm-1": 254, "symmetry": "A2", "allowed_in": "Raman", "gruneisen_parameter": 0.18, "slope_cm-1_per_GPa": 0.6, "kinetic_energy_and_motion": "Ga 77%, O 23%"}, {"frequency_cm-1": 261, "symmetry": "B1", "allowed_in": "Raman and infrared", "gruneisen_parameter": -0.07, "slope_cm-1_per_GPa": -0.2, "kinetic_energy_and_motion": "O 62%, Ga 37%"}, {"frequency_cm-1": 262, "symmetry": "A1", "allowed_in": "Raman and infrared", "gruneisen_parameter": 0.04, "slope_cm-1_per_GPa": 0.1, "kinetic_energy_and_motion": "Ga 53%, O 46%"}, {"frequency_cm-1": 269, "symmetry": "B1", "allowed_in": "Raman and infrared", "gruneisen_parameter": 0.17, "slope_cm-1_per_GPa": 0.6, "kinetic_energy_and_motion": "Ga 67%, O 33%"}, {"frequency_cm-1": 283, "symmetry": "A1", "allowed_in": "Raman and infrared", "gruneisen_parameter": 0.6, "slope_cm-1_per_GPa": 2.1, "kinetic_energy_and_motion": "O 69%, Ga 31%"}, {"frequency_cm-1": 292, "symmetry": "B2", "allowed_in": "Raman and infrared", "gruneisen_parameter": 0.89, "slope_cm-1_per_GPa": 3.2, "kinetic_energy_and_motion": "O 85%"}, {"frequency_cm-1": 326, "symmetry": "B2", "allowed_in": "Raman and infrared", "gruneisen_parameter": 0.47, "slope_cm-1_per_GPa": 1.9, "kinetic_energy_and_motion": "O 94%"}, {"frequency_cm-1": 370, "symmetry": "A1", "allowed_in": "Raman and infrared", "gruneisen_parameter": 1.2, "slope_cm-1_per_GPa": 5.5, "kinetic_energy_and_motion": "O 63%, Ga 37%"}, {"frequency_cm-1": 402, "symmetry": "B2", "allowed_in": "Raman and infrared", "gruneisen_parameter": 0.89, "slope_cm-1_per_GPa": 4.4, "kinetic_energy_and_motion": "O 51%, Ga 48%"}, {"frequency_cm-1": 420, "symmetry": "A2", "allowed_in": "Raman", "gruneisen_parameter": 1.14, "slope_cm-1_per_GPa": 5.9, "kinetic_energy_and_motion": "O 84%, Ga 16%"}, {"frequency_cm-1": 432, "symmetry": "A1", "allowed_in": "Raman and infrared", "gruneisen_parameter": 0.93, "slope_cm-1_per_GPa": 5.0, "kinetic_energy_and_motion": "O 75%, Ga 25%"}, {"frequency_cm-1": 476, "symmetry": "A2", "allowed_in": "Raman", "gruneisen_parameter": 1.22, "slope_cm-1_per_GPa": 7.2, "kinetic_energy_and_motion": "O 75%, Ga 25%; stretches Ga–O"}, {"frequency_cm-1": 488, "symmetry": "A1", "allowed_in": "Raman and infrared", "gruneisen_parameter": 1.31, "slope_cm-1_per_GPa": 7.9, "kinetic_energy_and_motion": "O 82%, Ga 18%; stretches Ga–O"}, {"frequency_cm-1": 507, "symmetry": "B1", "allowed_in": "Raman and infrared", "gruneisen_parameter": 1.19, "slope_cm-1_per_GPa": 7.5, "kinetic_energy_and_motion": "O 75%, Ga 25%; stretches Ga–O"}, {"frequency_cm-1": 530, "symmetry": "B2", "allowed_in": "Raman and infrared", "gruneisen_parameter": 1.18, "slope_cm-1_per_GPa": 7.8, "kinetic_energy_and_motion": "O 78%, Ga 22%; stretches Ga–O"}, {"frequency_cm-1": 675, "symmetry": "B1", "allowed_in": "Raman and infrared", "gruneisen_parameter": 0.65, "slope_cm-1_per_GPa": 5.5, "kinetic_energy_and_motion": "O 93%; stretches Ga–O"}, {"frequency_cm-1": 676, "symmetry": "A2", "allowed_in": "Raman", "gruneisen_parameter": 0.58, "slope_cm-1_per_GPa": 4.9, "kinetic_energy_and_motion": "O 89%; stretches Ga–O"}, {"frequency_cm-1": 681, "symmetry": "A1", "allowed_in": "Raman and infrared", "gruneisen_parameter": 0.6, "slope_cm-1_per_GPa": 5.1, "kinetic_energy_and_motion": "O 89%; stretches Ga–O"}, {"frequency_cm-1": 694, "symmetry": "B2", "allowed_in": "Raman and infrared", "gruneisen_parameter": 0.69, "slope_cm-1_per_GPa": 6.0, "kinetic_energy_and_motion": "O 91%; stretches Ga–O"}, {"frequency_cm-1": 705, "symmetry": "B1", "allowed_in": "Raman and infrared", "gruneisen_parameter": 0.82, "slope_cm-1_per_GPa": 7.2, "kinetic_energy_and_motion": "O 90%; stretches Ga–O"}, {"frequency_cm-1": 764, "symmetry": "B2", "allowed_in": "Raman and infrared", "gruneisen_parameter": 0.6, "slope_cm-1_per_GPa": 5.7, "kinetic_energy_and_motion": "O 96%; stretches Ga–O"}, {"frequency_cm-1": 798, "symmetry": "B1", "allowed_in": "Raman and infrared", "gruneisen_parameter": 0.59, "slope_cm-1_per_GPa": 5.9, "kinetic_energy_and_motion": "O 98%; stretches Ga–O"}, {"frequency_cm-1": 804, "symmetry": "A2", "allowed_in": "Raman", "gruneisen_parameter": 0.6, "slope_cm-1_per_GPa": 6.0, "kinetic_energy_and_motion": "O 92%; stretches Ga–O"}], "bulk_modulus_GPa": 81, "percent_change_of_axes_for_1_percent_of_volume": {"a": 0.41, "b": 0.16, "c": 0.44}}, "ground_state": {"method": "r²SCAN", "program": "dft", "energy_above_hull_meV_per_atom": 11, "magnetic_order": "none"}, "notes_on_the_results": {"notes": ["A separate calculation of its harmonic spectrum, by frozen waves, found no imaginary mode at its own wavevectors.", "The remaining notes are on the crystal's structure and ground state.", "The crystal lies 11 meV per atom above another structure of this formula, one built by analogy with a form of BaFe₂O₄, in space group Cmc2_1."]}, "run_times": {"this_property": ["r²SCAN relaxation in a fixed cell, 8 runs (14 atoms, 180 k-points): from 13 s (2 steps) to 23 s (5 steps) on 16 vCPUs, summing to 2.4 min.", "r²SCAN DFPT Γ-point phonons with their ground state, 3 runs (14 atoms, 48 k-points): 17 to 37 s each on 16 vCPUs, summing to 75 s.", "Together these used 58 vCPU-minutes."]}}